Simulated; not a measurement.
{"formula": "Rb2LiBO3", "space_group": "C2", "property": "spin–orbit splittings at the band edges", "method": {"name": "r²SCAN with spin–orbit coupling", "program": "dft", "known_error": "In our tests on 11 semiconductors with no atom heavier than tellurium, r²SCAN's split-off energies were typically 5% under the measured ones (in Carrier and Wei, arXiv:cond-mat/0403409), while its gaps are usually too narrow, and its spin splittings have had only one test against measurement (Sakano et al., arXiv:1205.3005)."}, "notes": ["The bands, and so the gap, were made self-consistent with spin–orbit coupling, with no atom moved.", "Coordinates of k are in the reciprocal axes of the conventional cell.", "The remaining notes are on the crystal's structure and ground state.", "The gap in r²SCAN is typically 20 to 30% too narrow, by our tests."], "values": {"r²SCAN_gap_without_the_coupling_eV": 4.24, "r²SCAN_gap_with_the_coupling_eV": 4.24, "valence_top_at": "near k = (0.25, 0.03, −0.08)", "conduction_bottom_at": "Γ", "valence_spin_splitting_meV": 3, "conduction_spin_splitting_meV": 0, "conduction_spin_splitting_coefficient_α_eV_Å": "under 0.05"}, "structure": {"cell": {"a": 9.03, "b": 6.162, "c": 7.759, "beta": 102.47}, "sites": [["Rb", "2a", 0, 0, 0], ["Rb", "2b", 0, 0.1717, 0.5], ["Rb", "4c", 0.1742, 0.6702, 0.6815], ["Li", "4c", 0.1343, 0.4153, 0.9705], ["B", "4c", 0.1511, 0.6391, 0.2132], ["O", "4c", 0.0662, 0.4462, 0.1962], ["O", "4c", 0.1401, 0.7938, 0.3369], ["O", "4c", 0.2421, 0.6722, 0.0903]], "relaxed_in": "r²SCAN", "starting_structure": "a calculated one from the Open Quantum Materials Database"}, "ground_state": {"method": "r²SCAN", "program": "dft", "energy_above_hull_meV_per_atom": 0, "magnetic_order": "none"}, "notes_on_the_results": {"notes": ["Without the coupling, neither edge is a threefold level that lies clear of the other bands, so no split-off energy is given.", "Spins at the valence edge: the band's two branches lie 3.2 meV apart. The edge lies 0.179 Å⁻¹ from Γ, where time reversal makes them meet, and 3.9 meV higher than the band there. That is more than the splitting, so the edge has been moved by something else, and no linear coefficient describes it.", "Spins at the conduction edge: the band's two branches lie within 1 meV of each other. Near Γ they have no splitting that is linear in k, or one with a coefficient under 0.05 eV Å."]}, "run_times": {"this_property": ["r²SCAN+SOC single point with band energies (14 atoms, 48 k-points, with a search for the band edges over many further k-points): 25 s on 16 vCPUs (AMD EPYC)."]}}